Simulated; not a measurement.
{"formula": "Ti2AlC", "space_group": "P6_3/mmc", "property": "relaxed structure and ground state", "method": {"name": "rev-vdW-DF2", "program": "VASP 6.6.1", "in_general": "The crystal is relaxed with density functional theory in VASP, a plane-wave PAW code, using rev-vdW-DF2, a nonlocal van der Waals functional, with spin. DFT starts from a learned potential's guess (PET-MAD or PET-OMat) where that lies near the starting structure, and from the starting structure too where the guess goes far. A few collinear magnetic orders are tried wherever a moment survives, and the relaxation keeps the starting symmetry unless such an order lowers it. All this is at 0 K, for perfectly ordered crystals, without zero-point energy, spin–orbit coupling or a Hubbard U. VASP gives the energies, forces and stresses, and our own optimiser moves the atoms and the cell, with the stress corrected for the finite cutoff."}, "structure": {"cell": {"a": 3.056, "c": 13.663}, "sites": [["Ti", "4f", "1/3", "2/3", 0.5837], ["Al", "2c", "1/3", "2/3", 0.25], ["C", "2a", 0, 0, 0]], "relaxed_in": "rev-vdW-DF2", "starting_structure": "a calculated one from the Materials Project", "before_relaxation": {"space_group": "P6_3/mmc", "cell": {"a": 3.057, "c": 13.686}, "sites": [["Ti", "4f", "1/3", "2/3", 0.584], ["Al", "2c", "1/3", "2/3", 0.25], ["C", "2a", 0, 0, 0]]}}, "values": {"volume_Å3_per_atom": 13.81, "density_g_per_cm3": 4.05, "formation_energy_eV_per_atom": -0.754, "band_gap_eV": 0.0, "magnetic_order": "none"}, "notes_on_the_results": {"notes": ["Relaxed Ti₂AlC: space group P6_3/mmc, 8 atoms in the primitive cell, 13.81 Å³ per atom, 4.05 g/cm³", "Neighbours: Ti has 3 C at 2.10 Å, 3 Al at 2.88 Å and 9 Ti (3 at 2.89 and 6 at 3.06 Å). Al has 6 Ti at 2.88 Å and 6 Al at 3.06 Å [anticuboctahedron]. C has 6 Ti at 2.10 Å [CTi₆ octahedron, angles 87 to 93°].", "Formation energy: −0.754 eV per atom, from ω-Ti (space group P6/mmm; rev-vdW-DF2 puts this form 11 meV per atom lower than hcp Ti), fcc Al (space group Fm-3m) and graphite (space group P6_3/mmc).", "Magnetism: no moments. No lower state came from starting with parallel spins.", "Band gap (rev-vdW-DF2): none, so it is a metal. The density of states at the Fermi level, averaged over about 0.1 eV, is 0.34 per eV per atom."]}, "run_times": {"this_calculation": ["VASP, rev-vdW-DF2 single point, 4 runs (8 atoms): from 31 s (363 k-points, light settings) to 66 s (507 k-points) on 16 vCPUs, summing to 3.2 min.", "The learned potential PET-OMat, finite-difference Hessian to precondition DFT's relaxation (8 atoms): 6 s on 4 vCPUs (AMD EPYC).", "VASP, rev-vdW-DF2 relaxation (8 atoms, 300 k-points, 3 steps): 1.8 min on 16 vCPUs (AMD EPYC).", "VASP, rev-vdW-DF2 single point with band energies (8 atoms, 507 k-points, bands at 114 k-points): 90 s on 16 vCPUs (Intel Xeon).", "Together these used 1.7 vCPU-hours."]}}